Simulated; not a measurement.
{"material": "amorphous SiO₂/largely crystalline HfO₂ with an oxide layer of 50% La and 50% Zr, at 3.6×10¹⁴ cations/cm²", "family": "thinner and thicker dipole layers between amorphous silica and largely crystalline hafnia", "design": {"dopant": "La", "codopant": "Zr", "share": 50, "cations": 4}, "added_cations_1e14_per_cm2": {"La": 1.81, "Zr": 1.81}, "method": "Learned potentials made this structure. NEP89 quenched the two films, and PET-MAD relaxed them, and then, with every mass set to 25 u, melted the middle of the stack at 5000 K, held it at 3200 K for 4.5 ps, cooled it to 1400 K in 9 ps and then to 100 K, and relaxed it. r²SCAN at 500 eV (PAW, Γ point, dipole correction) then relaxed it for up to 12 steps, towards 0.12 eV/Å. Atoms tagged 0 stayed where the potentials put them, and those tagged 2 moved as one body. The undoped stacks' and crystalline oxides' values were calculated beforehand in the DFT code, with the same PAW files. A threshold shift is the vacuum step of a blank, which is the same stack with a layer of HfO₂, less this stack's. The blank's layer has as many cations as this one. What HSE06 adds to the blank is taken from a blank with eight. No cell was tested for whether bonds still join the silica to the hafnia.", "check_against_measurements": "At this dose the method failed its check. With La, Al and Y, mean shifts from the blank were 0.165 V off, where predicting no shift gives 0.166, though the three came out in the measured order. From the stack with no layer, which wasn't the check's zero, they were 0.05 V off. The measured values were interpolated or scaled from other doses, and the other elements and quantities are unchecked at this one. Measured with La alone, in other stacks: −55 mV for each 10¹⁴/cm² (Suarez-Segovia et al., IEEE Electron Device Letters), and −0.35 V from a cap of unknown dose (Sato et al., VLSI Symposium 2008). No measured shift was compared for Zr.", "limits": "There is no silicon channel, gate metal or fixed charge, and the layer was put at the interface by hand. The potentials have no explicit long-range electrostatics. PET-MAD's energies favour large dipoles more than r²SCAN's do, so it probably exaggerates differences between layers. The slab's free faces can set its gap. The melt's height is fixed by an assumed volume for each oxide, which the added thickness mostly repeats.", "note": "This is one small glass. Its step scatters from glass to glass by 0.6 to 1.2 V, depending on the layer, so only the mean of many is a prediction. A state's shares are as the DFT code divides it among the atoms, and another division would give other shares.", "zero_of_the_shifts": "The blank only adds HfO₂ to HfO₂, which should shift nothing, yet its vacuum step lies 0.21 ± 0.05 V from that of the stack with no layer, for an unknown cause. So the zero of these shifts is unsure by about that much, and those from the blank were mostly more negative than the measured ones.", "threshold_shift_of_all_cells_V": {"mean": -0.257, "standard_error": 0.071, "cells": 127, "mean_from_the_stack_with_no_layer": -0.046}, "r2SCAN": {"vacuum_step_hafnia_less_silica_eV": -1.381, "slab_gap_eV": 4.25, "highest_filled_state_shares": {"Si": 0.03, "O": 0.94, "Hf": 0.0, "La": 0.02, "Zr": 0.0}, "lowest_empty_state_shares": {"Si": 0.01, "O": 0.36, "Hf": 0.17, "La": 0.15, "Zr": 0.31}, "threshold_shift_V": 0.45, "largest_force_left_eV_per_angstrom": 0.522, "dopants": {"La": {"effective_coordination_number": 5.94, "oxygen_bond_angstrom": 2.496, "share_of_its_oxygens_on_Si": 0.42, "share_of_its_oxygens_on_Hf": 0.67}, "Zr": {"effective_coordination_number": 4.64, "oxygen_bond_angstrom": 2.05, "share_of_its_oxygens_on_Si": 0.22, "share_of_its_oxygens_on_Hf": 0.67}}, "Si_O_Si_bridges": 43, "oxygens_on_one_Si": 10, "O_O_bonds": 0}, "structure_from_the_learned_potentials": {"cell_angstrom": [10.5, 10.5, 28.0], "elements": "Si O Si O O Si Si O Si O O O O Si O Si O O O O Si O Si O O Si Si Si O O O O Si O O Si O O O Si O O O Si O Si O O O O O O O Si Si O O O O O O O Si Si Si O Si O O Si O O O Hf O O O Hf Hf O Hf O O O O O O O O O O Hf O O O Hf O O O Hf O O O O O Hf O O O Hf O Hf O Hf Hf O Hf O O O O O Hf Hf O Hf Hf O O O Hf O Hf Hf O O Hf O O O Hf O Hf Hf O O O La O Zr O Zr O La O", "tags": "00001100011011111111101000011110101011010100110101001100111000000000110012211121221212212221111111212211222122122122121112221111221221122122211111111111111", "positions_angstrom": [[4.75, 7.036, 8.705], [2.42, 5.132, 5.959], [0.911, 1.338, 6.224], [9.968, 1.146, 5.455], [8.096, 0.144, 11.934], [7.246, 5.58, 9.328], [4.015, 5.354, 6.337], [6.361, 6.863, 8.915], [9.177, 10.267, 5.888], [10.102, 7.544, 9.704], [5.423, 0.473, 11.939], [8.077, 5.046, 8.058], [3.569, 4.695, 12.883], [3.999, 0.907, 11.141], [6.659, 4.306, 10.205], [1.697, 9.227, 11.366], [2.591, 4.447, 10.515], [10.004, 6.553, 12.159], [4.488, 0.952, 9.574], [1.737, 8.935, 9.768], [1.612, 4.903, 9.338], [4.184, 5.686, 7.946], [2.409, 5.678, 15.469], [8.884, 2.545, 8.17], [4.571, 6.675, 5.549], [6.017, 2.934, 6.312], [1.333, 4.062, 6.553], [6.865, 1.104, 11.455], [1.871, 8.003, 12.426], [6.885, 5.216, 12.699], [2.754, 4.143, 15.599], [9.097, 10.41, 7.528], [10.063, 3.238, 12.808], [2.568, 8.235, 5.568], [2.934, 10.262, 11.558], [8.727, 3.839, 7.196], [0.184, 9.726, 11.767], [7.002, 1.168, 9.845], [7.56, 3.459, 6.107], [9.779, 6.237, 10.611], [10.188, 4.301, 6.559], [6.892, 2.561, 12.166], [1.618, 2.688, 5.718], [0.97, 7.788, 8.921], [1.863, 6.438, 8.898], [9.675, 0.46, 11.544], [4.386, 8.223, 7.645], [10.124, 1.63, 12.535], [6.209, 0.022, 7.564], [9.773, 0.844, 9.982], [0.701, 8.116, 7.386], [10.209, 9.089, 5.368], [0.094, 4.979, 9.948], [2.653, 3.74, 11.986], [6.171, 10.5, 5.934], [0.667, 1.459, 7.824], [8.201, 6.155, 10.473], [3.361, 2.281, 11.696], [4.234, 7.244, 10.22], [5.818, 1.536, 5.472], [7.659, 10.104, 5.358], [1.819, 3.884, 8.074], [4.148, 8.184, 6.022], [5.887, 1.155, 8.673], [1.2, 8.951, 6.082], [4.926, 4.071, 5.919], [9.696, 1.158, 8.414], [5.078, 9.391, 5.432], [9.376, 3.486, 14.261], [7.37, 4.074, 11.677], [1.77, 10.483, 6.094], [5.759, 2.565, 7.882], [9.503, 6.203, 17.786], [4.466, 2.464, 22.218], [0.465, 9.468, 20.63], [5.064, 4.073, 17.69], [3.212, 2.084, 17.235], [5.856, 9.393, 18.414], [7.132, 7.714, 21.115], [4.242, 9.978, 17.445], [4.468, 5.963, 22.217], [3.322, 0.715, 22.64], [1.896, 0.634, 19.031], [5.764, 7.713, 22.587], [7.121, 4.406, 19.084], [0.468, 5.966, 20.629], [5.716, 9.467, 20.631], [6.795, 0.651, 18.951], [0.513, 4.214, 22.584], [8.242, 2.464, 20.826], [8.244, 5.965, 20.824], [0.113, 7.508, 13.732], [1.188, 6.11, 14.516], [1.492, 7.776, 19.022], [4.182, 1.475, 14.78], [5.828, 5.829, 18.395], [0.046, 9.308, 14.536], [3.788, 9.279, 15.087], [8.572, 4.215, 22.637], [0.6, 9.615, 18.541], [5.713, 2.466, 20.631], [3.324, 7.716, 22.639], [8.296, 0.818, 15.094], [6.819, 9.096, 16.654], [0.462, 2.464, 20.627], [9.717, 2.464, 22.214], [3.321, 4.215, 22.642], [6.092, 1.9, 16.467], [5.763, 4.214, 22.587], [9.72, 9.464, 22.218], [10.206, 0.886, 17.879], [9.717, 5.964, 22.214], [0.516, 0.716, 22.586], [2.973, 0.485, 16.01], [1.88, 4.215, 21.114], [2.994, 9.466, 20.827], [9.994, 0.121, 15.864], [5.716, 5.964, 20.63], [9.601, 9.049, 17.236], [6.23, 4.094, 15.017], [8.294, 2.977, 17.261], [8.574, 0.717, 22.642], [4.468, 9.465, 22.216], [7.13, 0.715, 21.116], [5.946, 7.694, 13.835], [3.335, 8.072, 16.702], [4.52, 3.198, 15.852], [1.415, 4.091, 18.783], [2.991, 2.466, 20.829], [2.995, 5.964, 20.827], [1.308, 2.205, 17.967], [5.764, 0.716, 22.589], [1.88, 0.714, 21.112], [0.742, 5.964, 18.509], [9.005, 3.888, 11.726], [8.242, 9.465, 20.833], [1.882, 7.715, 21.113], [4.581, 7.479, 18.161], [8.573, 7.712, 22.641], [0.515, 7.716, 22.585], [7.13, 4.215, 21.113], [1.998, 6.355, 16.938], [8.261, 7.549, 17.015], [6.602, 2.593, 18.305], [6.713, 6.231, 16.605], [1.115, 3.67, 12.573], [7.103, 7.665, 18.888], [4.06, 6.863, 12.429], [1.744, 9.388, 16.854], [6.915, 6.137, 14.477], [8.704, 7.072, 14.947], [7.828, 2.781, 15.419], [3.705, 6.638, 15.206], [5.944, 10.034, 14.692], [1.115, 1.392, 15.902]]}, "structure_after_r2SCAN": {"cell_angstrom": [10.5, 10.5, 28.0], "elements": "Si O Si O O Si Si O Si O O O O Si O Si O O O O Si O Si O O Si Si Si O O O O Si O O Si O O O Si O O O Si O Si O O O O O O O Si Si O O O O O O O Si Si Si O Si O O Si O O O Hf O O O Hf Hf O Hf O O O O O O O O O O Hf O O O Hf O O O Hf O O O O O Hf O O O Hf O Hf O Hf Hf O Hf O O O O O Hf Hf O Hf Hf O O O Hf O Hf Hf O O Hf O O O Hf O Hf Hf O O O La O Zr O Zr O La O", "tags": "00001100011011111111101000011110101011010100110101001100111000000000110012211121221212212221111111212211222122122122121112221111221221122122211111111111111", "positions_angstrom": [[4.75, 7.036, 8.705], [2.42, 5.132, 5.959], [0.911, 1.338, 6.224], [9.968, 1.146, 5.455], [8.168, 0.002, 11.888], [7.264, 5.592, 9.322], [4.015, 5.354, 6.337], [6.361, 6.863, 8.915], [9.177, 10.267, 5.888], [10.134, 7.528, 9.746], [5.483, 0.328, 11.799], [8.077, 5.046, 8.058], [3.591, 4.723, 12.889], [4.072, 0.888, 11.115], [6.663, 4.277, 10.123], [1.804, 9.183, 11.323], [2.724, 4.457, 10.441], [10.156, 6.394, 12.171], [4.49, 0.96, 9.533], [1.762, 8.953, 9.719], [1.674, 4.917, 9.32], [4.184, 5.686, 7.946], [3.328, 5.06, 14.933], [8.884, 2.545, 8.17], [4.571, 6.675, 5.549], [6.017, 2.934, 6.312], [1.333, 4.062, 6.553], [6.928, 0.944, 11.377], [2.119, 7.897, 12.267], [6.86, 5.009, 12.609], [3.56, 3.498, 15.218], [9.097, 10.41, 7.528], [10.148, 3.245, 12.593], [2.568, 8.235, 5.568], [2.947, 10.314, 11.536], [8.727, 3.839, 7.196], [0.31, 9.703, 11.791], [7.062, 1.084, 9.776], [7.56, 3.459, 6.107], [9.826, 6.192, 10.621], [10.188, 4.301, 6.559], [6.979, 2.412, 12.04], [1.618, 2.688, 5.718], [0.97, 7.788, 8.921], [1.892, 6.458, 8.886], [9.752, 0.383, 11.524], [4.386, 8.223, 7.645], [10.108, 1.618, 12.488], [6.209, 0.022, 7.564], [9.813, 0.802, 9.971], [0.701, 8.116, 7.386], [10.209, 9.089, 5.368], [0.155, 4.963, 9.921], [2.775, 3.744, 11.897], [6.171, 10.5, 5.934], [0.667, 1.459, 7.824], [8.236, 6.142, 10.477], [3.536, 2.311, 11.681], [4.297, 7.247, 10.24], [5.818, 1.536, 5.472], [7.659, 10.104, 5.358], [1.819, 3.884, 8.074], [4.148, 8.184, 6.022], [5.887, 1.155, 8.673], [1.2, 8.951, 6.082], [4.926, 4.071, 5.919], [9.696, 1.158, 8.414], [5.078, 9.391, 5.432], [9.55, 3.662, 14.058], [7.384, 3.923, 11.552], [1.77, 10.483, 6.094], [5.759, 2.565, 7.882], [10.671, 5.404, 17.543], [5.609, 1.705, 21.964], [1.609, 8.708, 20.375], [5.893, 3.362, 17.606], [3.956, 1.271, 16.904], [6.951, 8.62, 18.11], [8.275, 6.955, 20.861], [5.535, 9.179, 16.728], [5.612, 5.203, 21.962], [4.466, -0.045, 22.385], [2.977, -0.117, 18.808], [6.908, 6.953, 22.333], [8.124, 3.653, 18.82], [1.611, 5.207, 20.375], [6.859, 8.707, 20.377], [7.806, -0.082, 18.701], [1.656, 3.454, 22.33], [9.385, 1.705, 20.572], [9.387, 5.205, 20.57], [0.714, 7.114, 13.687], [1.993, 5.847, 14.4], [2.656, 7.003, 18.788], [4.983, 0.857, 14.557], [6.771, 5.082, 18.214], [0.656, 8.858, 14.581], [4.357, 8.602, 14.52], [9.715, 3.455, 22.383], [1.737, 8.81, 18.328], [6.856, 1.706, 20.376], [4.467, 6.956, 22.384], [9.024, 0.339, 14.833], [8.191, 8.566, 16.543], [1.606, 1.704, 20.372], [10.861, 1.704, 21.96], [4.465, 3.456, 22.388], [6.897, 1.267, 16.285], [6.907, 3.454, 22.332], [10.864, 8.704, 21.963], [11.107, 0.094, 17.932], [10.86, 5.204, 21.96], [1.659, -0.044, 22.332], [3.6, -0.211, 15.504], [3.024, 3.455, 20.859], [4.137, 8.706, 20.573], [10.495, -0.472, 15.979], [6.86, 5.204, 20.376], [10.708, 8.229, 17.181], [6.873, 3.5, 14.901], [9.195, 2.176, 17.006], [9.718, -0.043, 22.387], [5.611, 8.705, 21.962], [8.274, -0.045, 20.862], [6.872, 7.317, 14.045], [4.411, 7.388, 16.276], [5.243, 2.51, 15.743], [2.541, 3.342, 18.569], [4.134, 1.706, 20.574], [4.138, 5.204, 20.573], [2.178, 1.436, 17.882], [6.907, -0.043, 22.334], [3.024, -0.046, 20.858], [1.951, 5.218, 18.188], [9.03, 3.815, 11.536], [9.386, 8.705, 20.579], [3.026, 6.955, 20.859], [5.653, 6.823, 17.82], [9.717, 6.952, 22.387], [1.658, 6.956, 22.331], [8.273, 3.455, 20.859], [3.126, 5.644, 16.575], [9.366, 6.749, 16.893], [7.511, 1.851, 18.124], [7.721, 5.492, 16.478], [1.208, 3.607, 12.378], [8.15, 6.919, 18.672], [4.563, 6.88, 12.487], [2.914, 8.676, 16.693], [7.686, 5.58, 14.38], [9.547, 6.487, 14.869], [8.519, 2.263, 15.214], [4.719, 5.946, 14.8], [6.845, 9.547, 14.708], [1.728, 0.651, 15.777]]}, "run_times": ["melt and quench of 2 cells with the learned potential PET-MAD, 64 runs (155 atoms): 3,767 to 5,596 s each on 4 vCPUs (AMD EPYC, Intel Xeon).", "r²SCAN relaxation, 128 runs (155 atoms): 109 to 782 s each on 16 vCPUs (AMD EPYC, Intel Xeon).", "HSE06 single point, 3 runs (155 atoms): 532 to 714 s each on 16 vCPUs (AMD EPYC, Intel Xeon)."]}